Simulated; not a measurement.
{"formula": "Ba3Gd4O9", "space_group": "R32", "property": "surface energy and band edges", "of": {"face": "(1 0 -1 1)", "termination": "O, with BaO at 0.19 Å beneath it as cut"}, "method": {"name": "r²SCAN on a slab, with HSE06 for the band edges that are marked so", "program": "dft", "known_error": "Magnets with a gap are untested, and on ten faces of other crystals ionisation energies were on average 0.8 eV too low in r²SCAN and 0.4 eV off in HSE06, and up to 1.7 and 1.1 too low."}, "notes": ["The slab was started in the crystal's magnetic order, and no other was tried at the face.", "The band edges are the crystal's own, and leave out the face's states in the gap.", "The moments are sizes, for each element's outermost atoms, however deep those lie. Each is within a sphere whose radius is about 0.4 of its atom's shortest bond, so a change in that bond at the face changes the value by that alone.", "The cut breaks 11.1 Gd–O (2.27 to 2.48 Å) and 7.4 Ba–O (2.72 to 2.82 Å) bonds per nm², for the two new faces together.", "The slab's atoms weren't shaken in DFT, so any distortion that orders the orbitals at the face may have been missed. In our tests with a U on six faces whose ions have a choice of orbitals, shaking lowered two surface energies, by 12 and 23%.", "The slab is bare and stoichiometric. A learned potential (PET-OMat, with Tb for Gd) chose its cut and starting positions, from which r²SCAN relaxed it, with its middle held. A reconstruction may have been missed.", "The remaining notes are on the crystal's structure and ground state.", "The gap in r²SCAN is typically 20 to 30% too narrow, by our tests.", "r²SCAN can choose the wrong magnetic order, or give one to a crystal that really has none."], "caution": "Some of these results are doubtful; see the notes after them.", "values": {"surface_energy_J_per_m2": 1.17, "ionisation_energy_eV": 4.45, "electron_affinity_eV": 0.91, "ionisation_energy_hse06_eV": 5.21, "electron_affinity_hse06_eV": 0.6, "gap_at_face_eV": 2.86, "filled_surface_states_above_valence_top_eV": 0.22, "empty_surface_states_below_conduction_bottom_eV": 0.45, "tensile_surface_stress_averaged_over_directions_N_per_m": 0.5, "outer_atoms_move_out_from_slab_middle_A": {"O": -0.43}, "moment_within_spheres_of_topmost_atoms_μB": {"Gd": 6.76}, "their_moment_within_spheres_in_the_crystal_μB": {"Gd": 6.83}}, "structure": {"cell": {"a": 6.166, "c": 25.814}, "sites": [["Ba", "3a", 0, 0, 0], ["Ba", "6c", 0, 0, 0.4163], ["Gd", "6c", 0, 0, 0.1557], ["Gd", "6c", 0, 0, 0.2818], ["O", "9d", 0.4266, 0, 0], ["O", "18f", 0.0134, 0.5805, 0.4438]], "relaxed_in": "r²SCAN", "starting_structure": "a calculated one, made by putting other elements into a structure from the Materials Project or the Crystallography Open Database and relaxing it with the learned potential PET-OMat", "slab": {"atoms": 48, "thickness_A": 15.7, "surface_cell": {"a": 6.17, "b": 9.31, "gamma": 109.3}}}, "ground_state": {"method": "r²SCAN", "program": "dft", "energy_above_hull_meV_per_atom": 33, "magnetic_order": "antiferromagnetic", "kind_of_order_is_decided_in_this_method": false}, "notes_on_the_results": {"notes": ["The lowest of the face's empty states lies only 1.36 eV under the vacuum level, and so may reach well outside the face.", "The remaining notes are on the crystal's structure and ground state.", "The magnetic order is undecided, since the lowest states are too close to rank with confidence.", "The gap depends on the order: in r²SCAN and on the same k-points, another state, with a net moment of 14.0 μB per formula unit, has a gap that is 0.19 eV narrower."]}, "run_times": {"this_property": ["The learned potential PET-OMat, first guess at the structure, which DFT may not use (16 atoms): 7 s on 4 vCPUs (Intel Xeon).", "The learned potential PET-OMat, screening and relaxations of candidate slabs, 3 runs (at most 96 atoms): from 80 s (1 face) to 4.9 min (14 faces) on 16 vCPUs, summing to 8.2 min.", "r²SCAN single point, 9 runs (spin-polarised, cell with vacuum): from 20 s (32 atoms, 16 k-points) to 12 min (96 atoms, 8 k-points) on 16 vCPUs (AMD EPYC), summing to 28 min.", "r²SCAN single point, 5 runs (spin-polarised): from 37 s (32 atoms, 4 k-points, cell with vacuum) to 1.8 min (32 atoms, 40 k-points) on 4 vCPUs (AMD EPYC), summing to 5.2 min.", "r²SCAN relaxation in a fixed cell, 2 runs (spin-polarised, cell with vacuum): 7 s (48 atoms, 6 k-points, 6 steps) and 9 s (96 atoms, 3 k-points, 5 steps) on one H100 GPU.", "r²SCAN relaxation in a fixed cell, 5 runs (spin-polarised, cell with vacuum): from 34 s (32 atoms, 9 k-points, 6 steps) to 11 min (160 atoms, 3 k-points, 9 steps) on 16 vCPUs (AMD EPYC), summing to 16 min.", "r²SCAN single point with band energies, 3 runs (spin-polarised, cell with vacuum): from 57 s (48 atoms, 16 k-points, bands at 8 k-points) to 19 min (160 atoms, 8 k-points, bands at 11 k-points) on 16 vCPUs (AMD EPYC), summing to 22 min.", "r²SCAN single point with band energies, 2 runs (16 atoms, bands at 1 k-point, spin-polarised): 15 s (25 k-points) and 23 s (36 k-points) on 4 vCPUs (AMD EPYC).", "HSE06 single point with band energies (16 atoms, 25 k-points, bands at 3 k-points, spin-polarised): 67 s on 16 vCPUs (AMD EPYC).", "HSE06 single point, 2 runs (32 atoms, 4 k-points, spin-polarised, cell with vacuum): 58 to 83 s each on 16 vCPUs (AMD EPYC).", "Together these used 21 vCPU-hours and 16 s of an H100.", "These runs were for 4 cuts of its faces together."]}}